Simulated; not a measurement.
{"formula": "Sc3Te", "space_group": "Pnma", "property": "altermagnetism and spin splitting", "method": {"name": "r²SCAN", "program": "The DFT code and BoltzTraP2 26.3.1", "known_error": "Its classing of a given order agreed with a second analysis for all 137 antiferromagnets in our tests, and r²SCAN overstated the largest splitting by 40% in the one metal that we set against photoemission (Yang et al., arXiv:2405.12575)."}, "caution": "The crystal's structure or ground state is in some doubt; see the notes after the results.", "values": {"is_altermagnet": true, "largest_spin_moment_within_a_sphere_μB": 0.22, "wave_type": "d", "mean_splitting_in_the_top_1_eV_of_filled_states_eV": 0.028, "mean_splitting_in_the_bottom_1_eV_of_empty_states_eV": 0.026, "largest_splitting_in_those_filled_states_eV": 0.182, "largest_spin_polarisation_of_a_current_percent": null, "is_clearly_below_other_sorts_of_order": null, "best_other_order_less_best_altermagnet_meV_per_magnetic_atom": 7.4}, "structure": {"cell": {"a": 6.826, "b": 9.192, "c": 6.184}, "sites": [["Sc", "4c", 0.0169, 0.25, 0.1553], ["Sc", "8d", 0.1999, 0.0372, 0.6196], ["Te", "4c", 0.3775, 0.25, 0.9012]], "relaxed_in": "r²SCAN", "starting_structure": "a calculated one from the Alexandria database"}, "ground_state": {"method": "r²SCAN", "program": "dft", "energy_above_hull_meV_per_atom": 50, "magnetic_order": "antiferromagnetic"}, "notes_on_the_results": {"notes": ["In the calculated order, spins are parallel out to 3.18 Å, and opposed in all of the Sc2–Sc2 pairs at 3.24 Å and in all at 3.77 Å. An element's sites are numbered as they come in the structure. The real crystal's pattern can be another.", "It is an altermagnet, of d-wave type. No translation or inversion takes one spin's atoms to the other's, but a twofold screw rotation does. So the two spins' bands are split, with a sign that changes across two surfaces through Γ. Of the orders that were searched, the best that isn't an altermagnet lies 10 meV per magnetic atom higher. An order that alternates from cell to cell is no altermagnet. For each of the 7 distinct ways to double the cell, the one that is most like this order was also run, with no atom moved from this order's own relaxed structure. The lowest of those, which alternates across the (100) planes, lies 7.4 meV per magnetic atom higher. The energy that is given for the best other order counts the lowest of the doubled cells too.", "The splittings leave out spin–orbit coupling, and are between each band and the same band of the other spin at its k-point. A mean splitting is over a mesh of 251 k-points that is skewed to keep off the planes where symmetry allows no splitting. The largest splitting found in the top 1 eV of the filled states is 0.18 eV, between −0.59 and −0.41 eV from the Fermi level, at a point near k = (0.3, 0.42, 0.17). Bands are paired in order of energy, which understates a splitting where they cross. By BoltzTraP2, at 300 K and with one relaxation time for both spins, a current is polarised by 2% at most, which is less than the k-mesh resolves. Here k is in the reciprocal axes of the conventional cell.", "The remaining notes are on the crystal's structure and ground state.", "Another structure of this formula, one from Alexandria in space group Cmcm, lies 30 meV per atom below the crystal.", "DFT often gives a metal weak moments that the real one lacks, so this one's may not be real."]}, "run_times": {"this_property": ["r²SCAN single point with band energies (16 atoms, 240 k-points, bands at 125 k-points, spin-polarised): 86 s on 16 vCPUs (AMD EPYC).", "BoltzTraP2, band interpolation and Boltzmann transport for one spin (16 atoms, 14 bands, 161 irreducible k-points): 3 s on 16 vCPUs (AMD EPYC).", "r²SCAN single point, 9 runs (spin-polarised): from 31 s (16 atoms, 128 k-points) to 6.8 min (32 atoms, 64 k-points) on 16 vCPUs (AMD EPYC), summing to 25 min.", "Together these used 7.0 vCPU-hours."]}}